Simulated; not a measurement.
{"formula": "Bi2FeGaO6", "space_group": "Cm", "property": "infrared spectrum", "method": {"name": "r²SCAN+U (U = 2.5 eV on Fe), from the harmonic vibrations at Γ and the Born charges, with those charges from Berry phases, and with the electronic permittivity in HSE06", "program": "dft", "known_error": "In our tests of r²SCAN on 200 measured infrared and Raman lines of 41 crystals, half of the frequencies were within 1.6% and nine in ten within 7%, soft ones worst, but no intensity was compared with a measurement; none of those tests was on a magnet."}, "notes": ["By symmetry, the optical modes are 16A′ + 11A″, seen in both Raman and infrared spectra.", "Only a few kinds of bond are examined in naming a mode's motion, so it may also stretch others.", "The lines are at their harmonic, transverse frequencies, and a negative one is imaginary. Stability away from Γ wasn't calculated. Intensities are areas, averaged over directions and for a mole of the formula as it's written. A relative one has the largest as 100. Brackets give the direction of the field that is absorbed. Only the main shares of the kinetic energy are given.", "r²SCAN can greatly overstate the polar distortion of a salt of Pb or Bi, and the frequencies and the static permittivity may then be well off.", "The values leave out spin–orbit coupling.", "The remaining notes are on the crystal's structure and ground state.", "In our tests on oxides, the gap in r²SCAN with a U missed measured ones by 0.5 eV on average, and was about as often too wide as too narrow.", "With spin–orbit coupling a gap in r²SCAN+U is usually too narrow, so it needn't be nearer the real one than the gap without.", "r²SCAN+U can choose the wrong magnetic order, or give one to a crystal that really has none."], "caution": "Some of these results are doubtful; see the notes after them.", "values": {"infrared_active_lines": 27, "strongest_line_cm-1": null, "as_calculated_for_the_unstable_structure": {"strongest_line_cm-1": 424, "its_intensity_km_per_mol": 1602, "total_intensity_km_per_mol": 9359, "highest_polar_longitudinal_frequency_cm-1": 704, "lines": [{"frequency_cm-1": -41, "symmetry": "A″ (∥ b)", "relative_intensity": 3, "raman_active": true, "kinetic_energy": "Bi 65%, O 32%"}, {"frequency_cm-1": 51, "symmetry": "A″ (∥ b)", "relative_intensity": 75, "raman_active": true, "kinetic_energy": "O 42%, Bi 35%"}, {"frequency_cm-1": 74, "symmetry": "A″ (∥ b)", "relative_intensity": 0, "raman_active": true, "kinetic_energy": "Bi 70%, O 21%"}, {"frequency_cm-1": 106, "symmetry": "A′ (⊥ b)", "relative_intensity": 0, "raman_active": true, "kinetic_energy": "Bi 72%"}, {"frequency_cm-1": 113, "symmetry": "A″ (∥ b)", "relative_intensity": 0, "raman_active": true, "kinetic_energy": "Bi 56%, O 44%"}, {"frequency_cm-1": 134, "symmetry": "A′ (⊥ b)", "relative_intensity": 24, "raman_active": true, "kinetic_energy": "Ga 39%, Bi 32%, O 20%"}, {"frequency_cm-1": 167, "symmetry": "A′ (⊥ b)", "relative_intensity": 6, "raman_active": true, "kinetic_energy": "Fe 45%, Ga 32%, O 16%"}, {"frequency_cm-1": 199, "symmetry": "A′ (⊥ b)", "relative_intensity": 3, "raman_active": true, "kinetic_energy": "O 31%, Ga 26%, Fe 25%"}, {"frequency_cm-1": 221, "symmetry": "A′ (⊥ b)", "relative_intensity": 8, "raman_active": true, "kinetic_energy": "Bi 30%, O 26%, Ga 25%"}, {"frequency_cm-1": 234, "symmetry": "A′ (⊥ b)", "relative_intensity": 59, "raman_active": true, "kinetic_energy": "O 80%, Fe 16%"}, {"frequency_cm-1": 234, "symmetry": "A″ (∥ b)", "relative_intensity": 65, "raman_active": true, "kinetic_energy": "O 61%, Ga 20%, Fe 17%"}, {"frequency_cm-1": 254, "symmetry": "A′ (⊥ b)", "relative_intensity": 6, "raman_active": true, "kinetic_energy": "O 90%"}, {"frequency_cm-1": 284, "symmetry": "A′ (⊥ b)", "relative_intensity": 42, "raman_active": true, "kinetic_energy": "O 83%"}, {"frequency_cm-1": 304, "symmetry": "A″ (∥ b)", "relative_intensity": 0, "raman_active": true, "kinetic_energy": "Fe 43%, Ga 37%, O 15%"}, {"frequency_cm-1": 349, "symmetry": "A″ (∥ b)", "relative_intensity": 59, "raman_active": true, "kinetic_energy": "O 88%"}, {"frequency_cm-1": 359, "symmetry": "A′ (⊥ b)", "relative_intensity": 1, "raman_active": true, "kinetic_energy": "O 89%"}, {"frequency_cm-1": 374, "symmetry": "A′ (⊥ b)", "relative_intensity": 55, "raman_active": true, "kinetic_energy": "O 84%"}, {"frequency_cm-1": 397, "symmetry": "A″ (∥ b)", "relative_intensity": 0, "raman_active": true, "kinetic_energy": "O 100%"}, {"frequency_cm-1": 424, "symmetry": "A′ (⊥ b)", "relative_intensity": 100, "raman_active": true, "kinetic_energy": "O 85%"}, {"frequency_cm-1": 442, "symmetry": "A″ (∥ b)", "relative_intensity": 0, "raman_active": true, "kinetic_energy": "O 91%"}, {"frequency_cm-1": 487, "symmetry": "A″ (∥ b)", "relative_intensity": 0, "raman_active": true, "kinetic_energy": "O 97%"}, {"frequency_cm-1": 537, "symmetry": "A′ (⊥ b)", "relative_intensity": 5, "raman_active": true, "kinetic_energy": "O 94%", "motion": "stretches Fe–O"}, {"frequency_cm-1": 566, "symmetry": "A′ (⊥ b)", "relative_intensity": 5, "raman_active": true, "kinetic_energy": "O 85%", "motion": "stretches Fe–O and Ga–O"}, {"frequency_cm-1": 580, "symmetry": "A′ (⊥ b)", "relative_intensity": 18, "raman_active": true, "kinetic_energy": "O 95%", "motion": "stretches Ga–O"}, {"frequency_cm-1": 604, "symmetry": "A″ (∥ b)", "relative_intensity": 21, "raman_active": true, "kinetic_energy": "O 94%", "motion": "stretches Ga–O and Fe–O"}, {"frequency_cm-1": 639, "symmetry": "A′ (⊥ b)", "relative_intensity": 28, "raman_active": true, "kinetic_energy": "O 92%"}, {"frequency_cm-1": 674, "symmetry": "A′ (⊥ b)", "relative_intensity": 0, "raman_active": true, "kinetic_energy": "O 95%", "motion": "stretches Fe–O and Ga–O"}]}}, "structure": {"cell": {"a": 9.554, "b": 7.333, "c": 3.809, "beta": 93.58}, "sites": [["Bi", "4b", 0, 0.2497, 0], ["Fe", "2a", 0.285, 0, 0.4309], ["Ga", "2a", 0.7839, 0, 0.4304], ["O", "2a", 0.092, 0, 0.3791], ["O", "2a", 0.3503, 0, 0.9337], ["O", "2a", 0.5923, 0, 0.3797], ["O", "2a", 0.8481, 0, 0.93], ["O", "4b", 0.3571, 0.2542, 0.4254]], "relaxed_in": "r²SCAN+U (U = 2.5 eV on Fe)", "starting_structure": "a calculated one from the Alexandria database"}, "ground_state": {"method": "r²SCAN+U", "program": "dft", "energy_above_hull_meV_per_atom": 21, "magnetic_order": "antiferromagnetic"}, "notes_on_the_results": {"notes": ["Those differ slightly, which adds to the error of any difference between the runs, and can by itself fail a check.", "The field's k-mesh was a little too coarse. So HSE06's response is corrected by half of the change that PBEsol+U shows from that mesh to a converged one, since HSE06's electronic permittivity changed by about that share in our tests. Uncorrected, the mean electronic permittivity is 5.16. In our tests HSE06's electronic permittivity was 5% below the measured one in MnO, and 7 to 25% below PBEsol+U's in four oxides.", "No line or strength counts as a value, since the structure is unstable.", "The Born charges, as means over directions and each element's atoms, are 4.48 for Bi, 3.38 for Fe, 3.29 for Ga and −2.60 for O. A line's dipole needn't follow from the mean Born charges, since their principal values run from 3.19 to 5.53 for Bi and from −3.53 to −1.85 for O.", "An imaginary frequency means that in r²SCAN+U the crystal would distort along that vibration. Moving the atoms along the vibration at 41i cm⁻¹ would lower the space group to P1."]}, "run_times": {"this_property": ["r²SCAN+U finite-difference Γ-point phonons with their ground state (20 atoms, 60 k-points, spin-polarised): 8.2 min on 16 vCPUs (Intel Xeon).", "r²SCAN+U single point with Berry-phase polarisation, 37 runs (20 atoms, 5×5×5 k-mesh, spin-polarised): 24 to 76 s each on 16 vCPUs (Intel Xeon), summing to 30 min.", "HSE06 single point (20 atoms, 16 k-points, spin-polarised): 28 s on 16 vCPUs (Intel Xeon).", "HSE06 DFPT permittivity and Born charges with their ground state (20 atoms, 16 k-points, spin-polarised): 20 min on 32 vCPUs (Intel Xeon).", "PBEsol+U single point (20 atoms, 36 k-points, spin-polarised): 25 s on 4 vCPUs (Intel Xeon).", "PBEsol+U single point (20 atoms, 144 k-points, spin-polarised): 18 s on 16 vCPUs (Intel Xeon).", "PBEsol+U single point with band energies, 2 runs (20 atoms, 144 k-points, spin-polarised): 23 s (bands at 5 k-points) and 45 s (bands at 77 k-points) on 16 vCPUs (Intel Xeon).", "PBEsol+U DFPT permittivity and Born charges with their ground state (20 atoms, 16 k-points, spin-polarised): 1.9 min on 16 vCPUs (Intel Xeon).", "PBEsol+U DFPT permittivity and Born charges with their ground state (20 atoms, 60 k-points, further k-points of its own for the field's response, spin-polarised): 36 s on 16 vCPUs (AMD EPYC).", "Together these used 22 vCPU-hours."]}}